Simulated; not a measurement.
{"formula": "C8H13Cl2N5O4Zn", "space_group": "P-1", "property": "relaxed structure and formation energy", "method": {"name": "r²SCAN+rVV10", "program": "dft", "known_error": "On molecular and organic crystals with hydrogen in our tests, none with a Hubbard U, it put 14 formation energies 0.1 eV per atom below their measured enthalpies, and made volumes 5% too small, on average. Its competing phases and elements may have used any of our builds. Put on one zero, their energies agreed within 0.13 meV per atom in nine of ten, but about one magnetic run in fifty ended in another state."}, "notes": ["The hull is built from a list of measured and predicted phases of these elements, in the same method. Most of those were relaxed by a learned potential and then loosely by DFT, which in a few left the potential's cell as it was.", "The formation energy leaves out zero-point energy, which matters with so much hydrogen, and in our tests those of compounds rich in N–H bonds lay 0.06 to 0.19 eV per atom below their measured enthalpies.", "The cohesive energy is relative to free atoms, and not to free molecules.", "An organic compound can lie far above the hull and still keep, since its bonds change only over high barriers.", "The groups are judged by their atoms' distances, and leave out bonds to metals.", "A label such as C1 counts that element's sites, in the structure's order.", "The formation energy is relative to hcp Zn, graphite, O₂ molecules, N₂ molecules, H₂ molecules and Cl₂ molecules.", "Our list of phases has no other structure of this formula, so none was compared.", "In a crystal of molecules, the gap in r²SCAN+rVV10 was typically 35 to 45% narrower than by G₀W₀ in our tests."], "structure": {"cell": {"a": 7.65, "b": 8.447, "c": 10.747, "alpha": 99.43, "beta": 106.05, "gamma": 92.9}, "sites": [["Zn", "2i", 0.1613, 0.2021, 0.2148], ["C", "2i", 0.0018, 0.7948, 0.3495], ["C", "2i", 0.0956, 0.0806, 0.8181], ["C", "2i", 0.1021, 0.9439, 0.3718], ["C", "2i", 0.1628, 0.7289, 0.5373], ["C", "2i", 0.2328, 0.3665, 0.8543], ["C", "2i", 0.2476, 0.9915, 0.4884], ["C", "2i", 0.3293, 0.6277, 0.2175], ["C", "2i", 0.4775, 0.6875, 0.1645], ["O", "2i", 0.2296, 0.3594, 0.3843], ["O", "2i", 0.35, 0.12, 0.5235], ["O", "2i", 0.3776, 0.4139, 0.81], ["O", "2i", 0.3934, 0.6279, 0.3555], ["N", "2i", 0.0232, 0.6859, 0.4279], ["N", "2i", 0.0385, 0.0193, 0.2657], ["N", "2i", 0.1237, 0.2184, 0.7727], ["N", "2i", 0.2056, 0.6299, 0.6226], ["N", "2i", 0.2684, 0.8748, 0.5669], ["H", "2i", 0.129, 0.5214, 0.6045], ["H", "2i", 0.175, 0.0599, 0.9131], ["H", "2i", 0.1433, 0.4631, 0.8508], ["H", "2i", 0.2167, 0.703, 0.1952], ["H", "2i", 0.2783, 0.3417, 0.9545], ["H", "2i", 0.2765, 0.5037, 0.169], ["H", "2i", 0.2842, 0.3005, 0.454], ["H", "2i", 0.3063, 0.4605, 0.3932], ["H", "2i", 0.3138, 0.6586, 0.7043], ["H", "2i", 0.3761, 0.896, 0.6513], ["H", "2i", 0.4233, 0.6846, 0.0583], ["H", "2i", 0.4693, 0.7287, 0.3977], ["H", "2i", 0.4715, 0.1875, 0.7875], ["Cl", "2i", 0.0464, 0.7248, 0.9462], ["Cl", "2i", 0.4187, 0.1389, 0.1634]], "relaxed_in": "r²SCAN+rVV10", "before_relaxation": {"source": "a measured one from the Crystallography Open Database", "space_group": "P-1", "cell": {"a": 7.788, "b": 8.662, "c": 10.913, "alpha": 97.84, "beta": 106.91, "gamma": 94.22}, "sites": [["Zn", "2i", 0.1663, 0.2018, 0.2198], ["C", "2i", 0.0074, 0.7939, 0.3498], ["C", "2i", 0.0855, 0.0831, 0.8171], ["C", "2i", 0.1053, 0.9403, 0.3731], ["C", "2i", 0.1638, 0.7272, 0.5368], ["C", "2i", 0.2285, 0.3619, 0.8516], ["C", "2i", 0.2487, 0.987, 0.4902], ["C", "2i", 0.3374, 0.6379, 0.2126], ["C", "2i", 0.4879, 0.6961, 0.1643], ["O", "2i", 0.2457, 0.3596, 0.3827], ["O", "2i", 0.3492, 0.1125, 0.5256], ["O", "2i", 0.3733, 0.4042, 0.8081], ["O", "2i", 0.3944, 0.6349, 0.3483], ["N", "2i", 0.0268, 0.6841, 0.4279], ["N", "2i", 0.0454, 0.0159, 0.2673], ["N", "2i", 0.1143, 0.2193, 0.7726], ["N", "2i", 0.2054, 0.6296, 0.6221], ["N", "2i", 0.2686, 0.8706, 0.5674], ["H", "2i", 0.1439, 0.5387, 0.607], ["H", "2i", 0.1511, 0.0624, 0.8979], ["H", "2i", 0.1551, 0.4478, 0.8505], ["H", "2i", 0.2417, 0.7048, 0.193], ["H", "2i", 0.2743, 0.3448, 0.9407], ["H", "2i", 0.2881, 0.5327, 0.1669], ["H", "2i", 0.2898, 0.3131, 0.4472], ["H", "2i", 0.291, 0.452, 0.38], ["H", "2i", 0.2939, 0.6574, 0.6925], ["H", "2i", 0.3534, 0.8895, 0.6403], ["H", "2i", 0.4432, 0.6957, 0.0715], ["H", "2i", 0.4554, 0.7237, 0.3793], ["H", "2i", 0.4643, 0.1972, 0.7931], ["Cl", "2i", 0.0393, 0.7163, 0.9346], ["Cl", "2i", 0.4132, 0.1399, 0.1646]]}}, "values": {"formation_energy_eV_per_atom": -0.493, "energy_above_hull_meV_per_atom": 167, "cohesive_energy_eV_per_atom": 4.49, "band_gap_eV": 3.53, "gap_is_direct": false, "least_direct_gap_eV": 3.55, "density_g_per_cm3": 1.92, "volume_Å3_per_atom": 9.92, "magnetic_order": "none", "covalent_groups_of_non_metals_per_formula_unit": {"C8H11N5O3": 1, "H2O": 1}, "dimensions_of_bonding": 0, "is_polar": false, "nearest_neighbours_Å": {"O–H": 0.97, "N–H": 1.01, "C–H": 1.08, "C–O": 1.25, "C–N": 1.31, "Zn–O": 1.99, "Zn–Cl": 2.2, "H–Cl": 2.24}, "neighbours": {"Zn": "1 O at 1.99 Å, 1 N at 1.99 Å and 2 Cl at 2.20 and 2.25 Å [ZnONCl₂ tetrahedron, angles 100 to 115°]", "C1": "2 N at 1.33 and 1.38 Å and 1 C at 1.39 Å", "C2": "1 H at 1.08 Å and 2 N at 1.31 and 1.36 Å (N–C–N 112°)", "C3": "1 N at 1.38 Å and 2 C at 1.39 and 1.41 Å", "C4": "3 N (2 at 1.33 and 1 at 1.38 Å)", "C5": "2 H at 1.09 and 1.10 Å (110° apart), 1 O at 1.39 Å and 1 N at 1.47 Å (O–C–N 113°)", "C6": "1 O at 1.25 Å, 1 N at 1.39 Å and 1 C at 1.41 Å", "C7 and C8": "2 H at 1.09 to 1.10 Å (108° apart), 1 O at 1.43 Å and 1 C at 1.50 Å (O–C–C 108 to 112°)", "O1": "2 H at 0.98 and 0.99 Å (111° apart) and 1 Zn at 1.99 Å", "O2": "1 C at 1.25 Å", "O3": "2 C at 1.39 and 1.43 Å (112° apart)", "O4": "1 H at 0.97 Å and 1 C at 1.43 Å", "N1": "2 C at 1.33 Å (113° apart)", "N2": "2 C at 1.31 and 1.38 Å (106° apart) and 1 Zn at 1.99 Å", "N3": "3 C (1 at 1.36, 1 at 1.38 and 1 at 1.47 Å)", "N4": "2 H at 1.01 and 1.02 Å (119° apart) and 1 C at 1.33 Å", "N5": "1 H at 1.03 Å and 2 C at 1.38 and 1.39 Å (C–N–C 125°)", "H1": "1 N at 1.02 Å, facing 1 N at 1.98 Å (N–H···N 179°)", "H2, H3, H4, H5, H6, H11 and H13": "1 C at 1.08 to 1.10 Å", "H7 and H12": "1 O at 0.97 to 0.98 Å, facing 1 O at 1.76 to 1.84 Å (O–H···O 155 to 166°)", "H8": "1 O at 0.99 Å, facing 1 O at 1.69 Å (O–H···O 161°)", "H9": "1 N at 1.01 Å, facing 1 Cl at 2.52 Å (N–H···Cl 147°)", "H10": "1 N at 1.03 Å, facing 1 Cl at 2.24 Å (N–H···Cl 162°)", "Cl1": "1 Zn at 2.20 Å", "Cl2": "1 H at 2.24 Å (bonded to another atom) and 1 Zn at 2.25 Å"}, "lowest_mixture_of_other_formulas": [{"formula": "NH4CH2O2N", "space_group": "Ibam", "share_of_atoms": 0.309, "formation_energy_eV_per_atom": -0.731, "structure_is_from": "the Materials Project"}, {"formula": "NH4Cl", "space_group": "P-43m", "share_of_atoms": 0.26, "formation_energy_eV_per_atom": -0.706, "structure_is_from": "the Materials Project"}, {"formula": "C", "share_of_atoms": 0.193}, {"formula": "ZnCO3", "space_group": "R-3c", "share_of_atoms": 0.108, "formation_energy_eV_per_atom": -1.623, "structure_is_from": "the Materials Project"}, {"formula": "Zn(NH3)2Cl2", "space_group": "Ima2", "share_of_atoms": 0.095, "formation_energy_eV_per_atom": -0.771, "structure_is_by_analogy": true}, {"formula": "N2", "space_group": "P4_2/mnm", "share_of_atoms": 0.035, "formation_energy_eV_per_atom": -0.047, "structure_is_from": "the Materials Project"}], "energy_above_that_mixture_meV_per_atom": 167}, "measured": ["Measured at an unlisted temperature: a = 7.788 Å, b = 8.662 Å, c = 10.913 Å, α = 97.84°, β = 106.91° and γ = 94.22° (Journal of the Chemical Society, Dalton Transactions 167, 1999; COD 1101102). The relaxed volume is 5.5% smaller. In the measured cell, the relaxed fractional coordinates put every atom but H within 0.14 Å of its measured place, and every H within 0.27 Å. A measured place of H is often rough, above all where it was found with X-rays, which hardly see H and put it too near the atom that it is bonded to."], "notes_on_the_results": {"notes": ["DFT reaches this structure both by itself and after a learned potential has taken the relaxation's first steps. No distortion of lower symmetry was looked for, except any that an order of spins or orbitals brings, so the crystal may be unstable against one.", "Its volume ends 5% smaller than in the measured structure from which it began. The calculation leaves out thermal and zero-point expansion.", "The strongest bonds, judged by their lengths, form separate ZnC₈O₄N₅H₁₃Cl₂ groups, and the shortest contact between those is O–H at 1.69 Å. Between atoms other than H it is O–O at 2.64 Å.", "No moments survive from a start with parallel spins.", "The band gap is indirect, from the zone-boundary point k = (0.5, 0, −0.5) to the zone-boundary point k = (0, 0, 0.5). The least direct gap lies at the zone-boundary point k = (0, 0, 0.5). Here k is in the reciprocal axes of the conventional cell."]}, "run_times": {"relaxation_and_ground_state": ["The learned potential PET-MAD, first guess at the structure, which DFT may not use (66 atoms): 30 s on 4 vCPUs (AMD EPYC).", "r²SCAN+rVV10 single point, 2 runs (66 atoms, spin-polarised): 21 s (12 k-points) and 24 s (18 k-points) on 16 vCPUs (Intel Xeon).", "r²SCAN+rVV10 relaxation, 5 runs (66 atoms): from 15 s (18 k-points, 2 steps) to 57 s (12 k-points, 16 steps) on 16 vCPUs (Intel Xeon), summing to 3.1 min.", "r²SCAN+rVV10 single point with band energies, 2 runs (66 atoms, 18 k-points): 26 s (bands at 44 k-points) and 68 s (bands at 82 k-points) on 16 vCPUs (Intel Xeon).", "Together these used 89 vCPU-minutes."]}}